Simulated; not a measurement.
{"formula": "KTlNbCl6", "space_group": "P-31c", "property": "Bader charges", "method": {"name": "r²SCAN+rVV10, with Bader's analysis of the density", "program": "our DFT code", "known_error": "In our tests on over 100 crystals, our DFT code's and VASP's mean charges of an element differed by 0.01 e in the median, and by about 0.3 e at most, in perchlorates, where our DFT code's match a calculation with all the electrons."}, "notes": ["A Bader charge is not an oxidation state: in a salt it's usually smaller, and in an alloy it also counts how the atoms share the space.", "Our own script averages the atoms' charges, and gives any maximum of the density on a bond between two like atoms of a non-metal or metalloid to those atoms.", "The values leave out spin–orbit coupling.", "The remaining notes are on the crystal's structure and ground state.", "Without a U, the gap in r²SCAN+rVV10 of a compound with moments on an open d shell can be several times too narrow.", "r²SCAN+rVV10 can choose the wrong magnetic order, or give one to a crystal that really has none."], "caution": "The crystal's structure or ground state is in some doubt; see the notes after the results.", "values": {"mean_charges_e": {"K": 0.88, "Tl": 0.79, "Nb": 2.2, "Cl": -0.65}, "mean_basin_volumes_Å3": {"K": 21.9, "Tl": 33.4, "Nb": 12.1, "Cl": 32.8}}, "structure": {"cell": {"a": 7.503, "c": 11.17}, "sites": [["K", "2b", 0, 0, 0], ["Tl", "2c", "1/3", "2/3", 0.25], ["Nb", "2d", "2/3", "1/3", 0.25], ["Cl", "12i", 0.0719, 0.4006, 0.6246]], "relaxed_in": "r²SCAN+rVV10", "starting_structure": "a calculated one from the Alexandria database"}, "ground_state": {"method": "r²SCAN+rVV10", "program": "our DFT code", "energy_above_hull_meV_per_atom": 65, "magnetic_order": "ferromagnetic", "kind_of_order_is_decided_in_this_method": false}, "notes_on_the_results": {"notes": ["The basins leave out 3% of the cell, where the density is under 0.001 electrons per bohr³.", "The remaining notes are on the crystal's structure and ground state.", "The magnetic order is undecided, since the lowest states are too close to rank with confidence.", "The gap depends on the order: in r²SCAN+rVV10 and on the same k-points, another state, with opposed spins and no net moment, has a gap that is 0.09 eV wider.", "A distortion to a lower symmetry strains the crystal by up to 0.3% and shifts atoms by up to 0.06 Å, which is averaged out in the structure that is given."]}, "run_times": {"this_property": ["Our DFT code, r²SCAN+rVV10 single point with Bader charges (18 atoms, 75 k-points, spin-polarised): 51 s on 16 vCPUs (Intel Xeon)."]}}